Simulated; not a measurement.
{"formula": "Mn3PtTe8", "space_group": "R-3m", "property": "plasma frequency and Fermi velocity", "method": {"name": "r²SCAN+rVV10", "program": "The DFT code and BoltzTraP2 26.3.1", "known_error": "In our tests on 28 metals, its plasma frequencies missed the measured ones by 13% in the median and were mostly too high, most of all in the magnets Fe and FeSn, at 1.7 and 2.6 times the measured."}, "notes": ["BoltzTraP2 interpolated the bands from 85 irreducible k-points. The sums over the Fermi surface are at 300 K, without spin–orbit coupling. The plasma frequency is Drude's, unscreened. All electrons are taken to have one mean free path λ, which isn't calculated. Correlations that make electrons heavier are left out.", "These are the figures of the magnetic order that is given, and can change much with that order.", "The remaining notes are on the crystal's structure and ground state.", "r²SCAN+rVV10 can give a metal moments that are too large, or that the real one lacks, and can choose the wrong order."], "values": {"plasma_frequency_eV": 3.13, "rms_fermi_velocity_1e5_m_per_s": 5.06, "resistivity_times_mean_free_path_1e-16_ohm_m2": 26.4, "lowest_plasma_frequency_eV": 2.82, "highest_plasma_frequency_eV": 3.28, "resistivity_times_mean_free_path_along_best_axis_1e-16_ohm_m2": 24.4, "resistivity_times_mean_free_path_along_worst_axis_1e-16_ohm_m2": 31.6, "spin_polarisation_of_current_percent": 56}, "structure": {"cell": {"a": 7.774, "c": 18.574}, "sites": [["Mn", "9d", 0.5, 0, 0.5], ["Pt", "3b", 0, 0, 0.5], ["Te", "6c", 0, 0, 0.2487], ["Te", "18h", 0.168, 0.832, 0.0856]], "relaxed_in": "r²SCAN+rVV10", "starting_structure": "a calculated one from the Alexandria database"}, "ground_state": {"method": "r²SCAN+rVV10", "program": "dft", "energy_above_hull_meV_per_atom": 36, "magnetic_order": "ferromagnetic"}, "notes_on_the_results": {"notes": ["The plasma frequency is 3.28 eV in the ab plane and 2.82 along c, with a root mean square of 3.13.", "The resistivity times λ is 24.4 × 10⁻¹⁶ Ω m² in the ab plane and 31.6 along c, with a harmonic mean of 26.4.", "The mean plasma frequency is 2.77 eV for the majority spin and 1.47 eV for the minority spin, which add in squares. In these sums the two spins have 0.31 and 0.09 states per eV and atom, with root-mean-square velocities of 5.08 and 5.00 × 10⁵ m/s. With one relaxation time, the current's spin polarisation is 56%, in favour of the majority spin."]}, "run_times": {"this_property": ["r²SCAN+rVV10 single point with band energies, 3 runs (12 atoms, 400 k-points, spin-polarised): from 27 s (bands at 32 k-points) to 76 s (bands at 320 k-points) on 16 vCPUs (AMD EPYC), summing to 2.2 min.", "BoltzTraP2, band interpolation and Boltzmann transport, 2 runs (12 atoms, 11 bands): 5 s (85 irreducible k-points) and 6 s (32 irreducible k-points) on 4 vCPUs (Intel Xeon).", "Together these used 36 vCPU-minutes."]}}